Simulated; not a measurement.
{"formula": "CrO2F2", "space_group": "P2_1/c", "property": "surface energy and band edges", "of": {"face": "(1 0 -1)", "termination": "O, with F at 0.93 Å beneath it as cut"}, "method": {"name": "r²SCAN+rVV10 on a slab, with HSE06 for the band edges that are marked so", "program": "dft", "known_error": "In our tests on ten faces, ionisation energies were on average 0.4 eV off in HSE06 and 0.8 in r²SCAN, and up to 1.1 and 1.7 too low (MgO), and seven faces' affinities 0.3 and 0.4 eV off on average, and up to 0.9 and 1.2; the surface energy is untested."}, "notes": ["The slab has no spin, so any moment that Cr would take up at the face is left out.", "Layers, chains or molecules can stay where the learned potential left them, with forces under the limit, so the outer atoms' moves are unsure.", "The cut isn't flat, but goes round some atoms.", "The cut breaks 4.0 Cr–F (2.16 Å) bonds per nm², for the two new faces together.", "The slab is bare and stoichiometric. A learned potential (PET-OMat) chose its cut and starting positions, from which r²SCAN+rVV10 relaxed it, with its middle held. A reconstruction may have been missed.", "The remaining notes are on the crystal's structure and ground state.", "In a chromate or an alkali metal's vanadate, the gap in r²SCAN+rVV10 can be too wide, as four were by 15 to 23% in our tests."], "caution": "The crystal's structure or ground state is in some doubt; see the notes after the results.", "values": {"surface_energy_J_per_m2": 0.16, "ionisation_energy_eV": 9.19, "electron_affinity_eV": 6.32, "ionisation_energy_hse06_eV": 10.09, "electron_affinity_hse06_eV": 5.88, "gap_at_face_eV": 2.87, "tensile_surface_stress_averaged_over_directions_N_per_m": -0.1, "outer_atoms_move_out_from_slab_middle_A": {"O": 0.13}}, "structure": {"cell": {"a": 5.717, "b": 4.853, "c": 8.823, "beta": 93.06}, "sites": [["Cr", "4e", 0.1924, 0.0574, 0.3749], ["O", "4e", 0.305, 0.1755, 0.9409], ["O", "4e", 0.3969, 0.6126, 0.8134], ["F", "4e", 0.0457, 0.1759, 0.2056], ["F", "4e", 0.1527, 0.6398, 0.0474]], "relaxed_in": "r²SCAN+rVV10", "starting_structure": "a measured one from the Crystallography Open Database", "slab": {"atoms": 100, "thickness_A": 24.6, "surface_cell": {"a": 4.85, "b": 10.25, "gamma": 90.0}}}, "ground_state": {"method": "r²SCAN+rVV10", "program": "dft", "energy_above_hull_meV_per_atom": 115, "magnetic_order": "none"}, "notes_on_the_results": {"notes": ["The remaining notes are on the crystal's structure and ground state.", "Started from a learned potential's guess instead, DFT relaxes the crystal into another form, with space group P2_1/c and 13.88 Å³ per atom, which is 10 meV per atom lower, and which the energy above the hull doesn't count."]}, "run_times": {"this_property": ["The learned potential PET-OMat, first guess at the structure, which DFT may not use (20 atoms): 15 s on 4 vCPUs (Intel Xeon).", "The learned potential PET-OMat, screening and relaxations of candidate slabs, 4 runs: from 3.0 min (at most 128 atoms, 1 face) to 15 min (at most 128 atoms, 14 faces) on 16 vCPUs (AMD EPYC), summing to 32 min.", "r²SCAN+rVV10 relaxation in a fixed cell, 10 runs (cell with vacuum): from 21 s (40 atoms, 8 k-points, 5 steps) to 66 s (100 atoms, 8 k-points, 6 steps) on 16 vCPUs (AMD EPYC), summing to 6.3 min.", "r²SCAN+rVV10 single point, 14 runs: from 6 s (20 atoms, 75 k-points) to 39 s (100 atoms, 10 k-points, cell with vacuum) on 16 vCPUs (AMD EPYC), summing to 4.3 min.", "r²SCAN+rVV10 single point, 4 runs: from 10 s (20 atoms, 60 k-points) to 23 s (40 atoms, 6 k-points, cell with vacuum) on 4 vCPUs (AMD EPYC), summing to 64 s.", "r²SCAN+rVV10 single point with band energies, 5 runs (cell with vacuum): from 32 s (60 atoms, 15 k-points, bands at 22 k-points) to 79 s (100 atoms, 10 k-points, bands at 22 k-points) on 16 vCPUs (AMD EPYC), summing to 4.2 min.", "r²SCAN+rVV10 single point with band energies, 2 runs (20 atoms, bands at 1 k-point): 10 s (32 k-points) and 12 s (48 k-points) on 4 vCPUs (AMD EPYC).", "HSE06 single point with band energies (20 atoms, 48 k-points, bands at 3 k-points): 26 s on 16 vCPUs (AMD EPYC).", "HSE06 single point, 5 runs (cell with vacuum): from 35 s (40 atoms, 6 k-points) to 1.9 min (60 atoms, 6 k-points) on 16 vCPUs (AMD EPYC), summing to 4.4 min.", "Together these used 14 vCPU-hours.", "These runs were for 5 cuts of its faces together."]}}